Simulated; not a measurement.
{"formula": "EuCo2Ga3", "space_group": "Cmcm", "property": "orbital make-up of the electronic states", "method": {"name": "r²SCAN, with Löwdin's projections of the states", "program": "our DFT code", "known_error": "In our tests on 61 crystals, our DFT code and VASP agreed within 0.05 eV on a centre and 1 point on a share nine times in ten, but another choice of orbitals often changes a share by 10 to 60% of itself, and typically moves a centre by 0.1 eV, or by 0.3 for an early metal's d and 0.7 for a metal's p."}, "notes": ["Our DFT code projects the states on free atoms' orbitals, made orthogonal by Löwdin's method, and our own script averages over energy, so counts and shares are approximate.", "A shell's centre is the mean energy of the middle 80% of its filled states, over all its element's atoms, and its marks are the means around their 10% and 90% points. Its count includes its share of the bonds, so a formally empty shell has one too.", "Energies are from the Fermi level, and states are counted down to −12 eV, or −17 for Eu 5d, Ga 4s and Ga 4p. A shell may have gaps between its marks, so its centre is a mean and needn't be a level. Weight in a distant band can pull a mark far out, and the centre too.", "Densities of states are of both spins, and are converged to about 5%, except beside narrow peaks and in dips. Those at the Fermi level are averaged over about 0.1 eV, so beside a steep edge they take in its tail.", "The rest of the states lies in shells that aren't named, such as most elements' outer s, or in no orbital, as between the atoms. Most metals' empty p shells aren't projected on, so their neighbours' counts and shares take in part of that weight.", "The d shell of Eu is wide enough to take in part of the neighbours' states, so its weight in the filled states and at the Fermi level can be too high.", "These states are calculated without spin–orbit coupling, which would split Eu 4f.", "The remaining notes are on the crystal's structure and ground state.", "r²SCAN puts Eu's filled 4f levels too high, which narrows the gap of a compound of divalent Eu or closes it, and its volume can be 5% too small. r²SCAN puts the magnetic metals Cr, Fe and Co too low in energy beside many of their compounds, so one that has been made can seem unstable, most of all where that element is among its competing phases.", "r²SCAN can give a metal moments that are too large, or that the real one lacks, and can choose the wrong order."], "structure": {"cell": {"a": 10.044, "b": 8.05, "c": 4.954}, "sites": [["Eu", "4c", 0, 0.1606, 0.25], ["Co", "8e", 0.2913, 0, 0], ["Ga", "4c", 0, 0.5614, 0.25], ["Ga", "8g", 0.1934, 0.7739, 0.25]], "relaxed_in": "r²SCAN", "starting_structure": "a measured one from the Crystallography Open Database"}, "values": {"filled_shells": {"Eu 5d": {"electrons_per_atom": 1.8, "centre_eV": -2.96, "lower_mark_eV": -8.0, "upper_mark_eV": -0.5}, "Eu 4f": {"electrons_per_atom": 6.8, "centre_eV": -0.35, "lower_mark_eV": -0.5, "upper_mark_eV": -0.2}, "Co 3d": {"electrons_per_atom": 7.8, "centre_eV": -2.29, "lower_mark_eV": -4.0, "upper_mark_eV": -0.8}, "Ga 4s": {"electrons_per_atom": 1.1, "centre_eV": -7.03, "lower_mark_eV": -9.8, "upper_mark_eV": -2.9}, "Ga 4p": {"electrons_per_atom": 2.3, "centre_eV": -3.4, "lower_mark_eV": -7.7, "upper_mark_eV": -0.9}}, "states_at_the_fermi_level_per_eV_per_atom": 0.63, "mean_states_per_eV_per_atom_in_ranges_from_the_fermi_level": {"−1.5 to 0 eV": 1.46, "−0.3 to 0 eV": 1.35, "0 to 0.3 eV": 0.49, "0 to 1.5 eV": 0.54}, "shares_at_the_fermi_level_percent": {"Co 3d": 43, "Ga 4p": 21, "Eu 4f": 18, "Eu 5d": 12, "Ga 4s": 2, "the rest": 4}, "states_at_the_fermi_level_per_eV_per_atom_of_its_element": {"Eu 5d": 0.45, "Eu 4f": 0.69, "Co 3d": 0.82, "Ga 4s": 0.024, "Ga 4p": 0.27}}, "ground_state": {"method": "r²SCAN", "program": "our DFT code", "energy_above_hull_meV_per_atom": 3, "magnetic_order": "antiferromagnetic"}, "notes_on_the_results": {"notes": ["Within 1.5 eV of the Fermi level the density of states, per eV and atom and averaged over about 0.1 eV, is highest (4.89) at −0.35 eV. It stays above half of that from −0.47 to −0.23 eV. Within 1.5 eV of the Fermi level it is lowest (0.32) at the upper end of that range."]}, "run_times": {"this_property": ["Our DFT code, r²SCAN single point with density of states (24 atoms, 140 k-points, 728-point k-mesh for the density of states, spin-polarised): 3.6 min on 32 vCPUs (AMD EPYC)."]}}